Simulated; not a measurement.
{"formula": "BaCa2ZnSe4", "space_group": "Cmcm", "property": "electronic permittivity and Born charges", "method": {"name": "HSE06 perturbation theory, with the ions held, on the structure from r²SCAN+rVV10", "program": "dft", "known_error": "In our tests of HSE06 on 19 crystals without moments, the electronic permittivity was typically 2% from the measured one, and at worst 35% too low."}, "notes": ["The indices and the reflectance, at normal incidence, hold well below the gap and above the vibrations, and the polarisability is by Clausius and Mossotti's relation. A single permittivity is a mean over directions, and the single index and the reflectance follow from the mean electronic permittivity. The principal indices are listed lowest first, and the birefringence is their spread.", "Tensors have x along a and y in the plane of a and b, and a Born tensor is that of the atom at its site's listed position, with a row for each direction of the field. An element's sites are numbered in the structure's order.", "The remaining notes are on the crystal's structure and ground state.", "The gap in r²SCAN+rVV10 is typically 20 to 30% too narrow, by our tests."], "caution": "Some of these results are doubtful; see the notes after them.", "structure": {"cell": {"a": 4.196, "b": 14.193, "c": 14.485}, "sites": [["Ba", "4c", 0, 0.1139, 0.25], ["Ca", "8f", 0, 0.3706, 0.0529], ["Zn", "4c", 0, 0.8395, 0.25], ["Se", "4a", 0, 0, 0], ["Se", "4c", 0, 0.4365, 0.25], ["Se", "8f", 0, 0.265, 0.6184]], "relaxed_in": "r²SCAN+rVV10", "starting_structure": "a calculated one from the Alexandria database"}, "values": {"electronic_permittivity": 5.27, "refractive_index": 2.3, "principal_refractive_indices": [2.283, 2.283, 2.319], "birefringence": 0.036, "reflectance_below_the_gap": 0.154, "electronic_polarisability_Å3_per_formula_unit": 30.2, "electronic_permittivity_tensor": [[5.38, 0, 0], [0, 5.21, 0], [0, 0, 5.21]], "born_charges_e": [{"site": "Ba", "mean": 2.7, "tensor": [[2.67, 0, 0], [0, 3.04, 0], [0, 0, 2.4]]}, {"site": "Ca", "mean": 2.33, "tensor": [[2.36, 0, 0], [0, 2.22, -0.04], [0, -0.09, 2.4]]}, {"site": "Zn", "mean": 1.94, "tensor": [[2.22, 0, 0], [0, 1.7, 0], [0, 0, 1.89]]}, {"site": "Se1", "mean": -2.41, "tensor": [[-2.64, 0, 0], [0, -2.51, 0.35], [0, 0.26, -2.08]]}, {"site": "Se2", "mean": -2.34, "tensor": [[-2.96, 0, 0], [0, -2.23, 0], [0, 0, -1.82]]}, {"site": "Se3", "mean": -2.27, "tensor": [[-2.0, 0, 0], [0, -2.22, 0.17], [0, 0.2, -2.59]]}]}, "ground_state": {"method": "r²SCAN+rVV10", "program": "dft", "energy_above_hull_meV_per_atom": 35, "magnetic_order": "none"}, "notes_on_the_results": {"notes": ["The structure's stability wasn't tested in HSE06. In r²SCAN+rVV10 a vibration at Γ is imaginary, at 28i cm⁻¹."]}, "run_times": {"this_property": ["HSE06 single point (16 atoms, 12 k-points): 18 s on 16 vCPUs (Intel Xeon).", "HSE06 DFPT permittivity and Born charges with their ground state (16 atoms, 12 k-points, further k-points of its own for the field's response): 5.7 min on 32 vCPUs (Intel Xeon).", "Together these used 3.1 vCPU-hours."]}}